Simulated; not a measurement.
{"formula": "MgZr4InN2", "space_group": "P-6m2", "property": "orbital make-up of the electronic states", "method": {"name": "r²SCAN, with Löwdin's projections of the states", "program": "our DFT code", "known_error": "In our tests on 61 crystals, our DFT code and VASP agreed within 0.05 eV on a centre and 1 point on a share nine times in ten, but another choice of orbitals often changes a share by 10 to 60% of itself, and typically moves a centre by 0.1 eV, or by 0.3 for an early metal's d and 0.7 for a metal's p."}, "notes": ["Our DFT code projects the states on free atoms' orbitals, made orthogonal by Löwdin's method, and our own script averages over energy, so counts and shares are approximate.", "A shell's centre is the mean energy of the middle 80% of its filled states, over all its element's atoms, and its marks are the means around their 10% and 90% points. Its count includes its share of the bonds, so a formally empty shell has one too.", "What a shell has below the lowest energy that is counted, as in the 2s bands of N, O and F, is left out, so its count can be short.", "Energies are from the Fermi level, and states are counted down to −12 eV, or −17 for In 5s. A shell may have gaps between its marks, so its centre is a mean and needn't be a level. Weight in a distant band can pull a mark far out, and the centre too.", "Densities of states are of both spins, and are converged to about 5%, except beside narrow peaks and in dips. Those at the Fermi level are averaged over about 0.1 eV, so beside a steep edge they take in its tail.", "The rest of the states lies in shells that aren't named, such as most elements' outer s, or in no orbital, as between the atoms. Most metals' empty p shells aren't projected on, so their neighbours' counts and shares take in part of that weight.", "These states are calculated without spin–orbit coupling, which would split In 5p."], "values": {"filled_shells": {"Zr 4d": {"electrons_per_atom": 2.8, "centre_eV": -2.49, "lower_mark_eV": -5.8, "upper_mark_eV": -0.4}, "In 5s": {"electrons_per_atom": 1.2, "centre_eV": -5.65, "lower_mark_eV": -8.3, "upper_mark_eV": -2.6}, "In 5p": {"electrons_per_atom": 2.2, "centre_eV": -2.7, "lower_mark_eV": -6.6, "upper_mark_eV": -1.1}, "N 2p": {"electrons_per_atom": 4.0, "centre_eV": -5.37, "lower_mark_eV": -6.2, "upper_mark_eV": -4.3}}, "states_at_the_fermi_level_per_eV_per_atom": 0.52, "mean_states_per_eV_per_atom_in_ranges_from_the_fermi_level": {"−1.5 to 0 eV": 0.54, "−0.3 to 0 eV": 0.39, "0 to 0.3 eV": 0.48, "0 to 1.5 eV": 0.49}, "shares_at_the_fermi_level_percent": {"Zr 4d": 80, "In 5p": 4, "N 2p": 3, "In 5s": 1, "the rest": 12}, "states_at_the_fermi_level_per_eV_per_atom_of_its_element": {"Zr 4d": 0.84, "In 5s": 0.028, "In 5p": 0.17, "N 2p": 0.062}}, "structure": {"cell": {"a": 3.3, "c": 15.104}, "sites": [["Mg", "1a", 0, 0, 0], ["Zr", "2g", 0, 0, 0.336], ["Zr", "2h", "1/3", "2/3", 0.1733], ["In", "1d", "1/3", "2/3", 0.5], ["N", "2i", "2/3", "1/3", 0.2539]], "relaxed_in": "r²SCAN", "starting_structure": "a calculated one from the Open Quantum Materials Database"}, "ground_state": {"method": "r²SCAN", "program": "our DFT code", "energy_above_hull_meV_per_atom": 49, "magnetic_order": "none"}, "notes_on_the_results": {"notes": ["Within 1.5 eV of the Fermi level the density of states, per eV and atom and averaged over about 0.1 eV, is highest (0.86) at the lower end of that range. Within 1.5 eV of the Fermi level it is lowest (0.34) at −0.20 eV."]}, "run_times": {"this_property": ["Our DFT code, r²SCAN single point with density of states (8 atoms, 432 k-points, 2,645-point k-mesh for the density of states): 48 s on 4 vCPUs (AMD EPYC)."]}}